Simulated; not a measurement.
{"layers_of": "Cp", "formula": "C5H5", "series": "Only the coverage changes.", "abbreviations": {"Cp": "cyclopentadienyl, C5H5"}, "face": "D0₂₃-ZrAl₃(110)", "about": "Part of a network of reactions for the thermal atomic layer deposition of ZrAl3 on itself. The slab was cut from the crystal at rev-vdW-DF2's lattice (a = 4.007, c = 17.296 Å), and is 8.6 Å thick, with its lowest 57% of atoms held and Al outermost. In rev-vdW-DF2 it had the lowest surface energy of 26 endings of 5 low-index faces that aren't polar, each in its smallest cell, at chemical potentials midway between those of the film's equilibria with its two neighbouring solids. In rev-vdW-DF2's tests of this slab with Cl, CO and an adatom, a finer k-mesh than the energies' moved an energy of adsorption by up to 0.03 eV (1.9%), a wider cell (where the site was the same) by 0.01 eV (0.7%), and more held layers by 0.05 eV (3.6%), where the percentages are of those energies' mean size. The film is taken to be this form of the crystal, though it may grow in another, or be amorphous.", "method": "Plane-wave PAW DFT in our DFT code. rev-vdW-DF2 made the structures and vibrations, from starts that learned potentials proposed, and r²SCAN+rVV10, optB88-vdW and RPBE are single points on those structures. optB88-vdW is close kin to rev-vdW-DF2, so their agreement shows little. RPBE has no dispersion, so it binds large fragments too weakly, to the slab and to each other. A star marks what is adsorbed. Energies are electronic, with no zero-point energy unless they say so. PET-MAD ran with D3 dispersion. The slab is Al66Zr18, with its lowest 48 atoms held, in a cell of 1.47 nm² by 27.5 Å, with a dipole correction. Its k-mesh is 2×2 shifted for structures and 3×3 shifted for energies, which are extrapolated from a Gaussian smearing of 0.2 eV. Each energy had a search for lower electronic states. rev-vdW-DF2's also tested for a magnet, and the other methods have spin only where it found one. Each layer is the lowest that was found with every copy whole and touching the slab, and with no atom of the slab over about 1.8 Å from its site. It has to repeat with the cell, so an order that doesn't fit is missed. Copies may not come within bonding distance, of about 1.25 single bonds, except by metal, Si or B atoms, or as bare P. Nothing here tests a layer against breaking up, or against a compound of the film. The cell holds only a few copies, and some counts can't pack evenly in it. So where the binding jumps, and by how much, depends on the cell as well as on the ligand. ", "known_errors": ["Against 9 binding energies of H, O and small molecules on Ru, Rh and Ir, derived from measurements, the mean absolute error was 0.33 eV (29% of the mean size) in rev-vdW-DF2, 0.49 (43%) in r²SCAN+rVV10, 0.33 (29%) in optB88-vdW and 0.29 (25%) in RPBE. In rev-vdW-DF2, all of them were too strong. RPBE's error is mostly that of NH₃ and two alkanes, which it binds too weakly or not at all. In rev-vdW-DF2, 7 differences between them of over 0.2 eV (0.61 on average) were 25% off, and 100% had the right sign. So rev-vdW-DF2 missed our pass mark (0.2 eV and 25%, with differences under 50% off and 85% right in sign). Trends between faces are barely tested. No measured case had a halogen, a precursor or a large ligand, or was on Mo or a compound.", "Against the 7 densest layers seen in vacuum on Ru and Rh, the mean absolute error was 0.10 of a layer (17% of the mean size) in rev-vdW-DF2, 0.14 (23%) in r²SCAN+rVV10, 0.10 (17%) in optB88-vdW and 0.08 (14%) in RPBE. Ours end where one more molecule binds by under 30 kT, partly at assumed temperatures, and Cl's and Br's were 56% and 31% too dense in rev-vdW-DF2, though slow sticking may limit the measured ones. Against 2 measured falls of binding with coverage on Ru, the mean absolute error was 0.18 eV (41% of the mean size) in rev-vdW-DF2, 0.15 (34%) in r²SCAN+rVV10, 0.18 (40%) in optB88-vdW and 0.07 (16%) in RPBE. So rev-vdW-DF2 met our pass mark (20% in the layers, and 0.2 eV and 50% in the falls). No measured case was of a large ligand, or on Mo or a compound.", "For 42 random fragments and faces, a search twice as long from another seed differed by 0.010 eV a copy on average over 216 counts (4% of their mean change with coverage), and 0.24 at worst, where no atom of the slab had moved by over 0.8 Å. Where one had, it was 0.037 eV a copy on average over 69 counts (11% of their mean change with coverage), and 0.23 at worst.", "In 54 random cases with no spin in the narrower cells, VASP's r²SCAN+rVV10 gave the changes in a copy's mean energy with coverage within 0.011 eV of this program's on average (2.4% of their mean size), and 0.05 eV at worst."], "search": "At each count the learned potential PET-MAD began 64 to 96 relaxations, of ordered and random arrangements and of changes to the lowest. Another learned potential also ranked the lowest, with short anneals. DFT relaxed up to 5 of each count, and a lower one may exist.", "reaction": "5 CH4(g) → (Cp)* + 7.5 H2(g)", "how_to_read": "A further copy's energy is the mean for those added since the row before. Structures have z from the clean slab's highest atom, and leave out H. Distances between copies leave out H.", "clean_face_in_rev-vdW-DF2": {"sides_Å": [[12.13, 0.0], [-0.21, 12.12]], "repeats_of_its_smallest_cell": 3, "work_function_eV": 4.21, "highest_atoms_Å": "Zr 9.42 6.63 -1.50; Zr 5.44 2.59 -1.50; Zr 1.26 10.68 -1.50; Zr 10.65 1.44 -1.50; Zr 6.47 9.53 -1.50; Zr 2.50 5.49 -1.50; Al 0.51 3.47 -1.13; Al 8.45 11.56 -1.13; Al 4.48 7.51 -1.12; Al 7.44 4.61 -1.13; Al 3.46 0.57 -1.13; Al 11.41 8.65 -1.13; Al 4.97 5.06 0.00; Al 1.00 1.02 0.00; Al 8.94 9.10 0.00; Al 6.94 7.06 0.00; Al 2.97 3.02 0.00; Al 10.91 11.10 0.00; Al 12.02 6.06 -0.31; Al 8.05 2.02 -0.31; Al 3.87 10.10 -0.31; Al 10.03 4.04 -0.31; Al 5.85 12.12 -0.31; Al 1.88 8.08 -0.31"}, "layers": [{"copies": 1, "per_nm²": 0.7, "each_further_copy_eV": {"rev-vdW-DF2": 4.88, "r²SCAN+rVV10": 5.58, "optB88-vdW": 4.82, "RPBE": 6.12, "range": "1.30 eV, 24% of their mean size (0.76 eV without RPBE)", "signs": "agree"}, "in_rev-vdW-DF2": {"copies_by_their_bonds": {"C to 1 Al (×2)": 1}, "bonds_to_the_slab_Å": {"C–Al": "2.24 to 2.25"}, "mean_bader_charge_e": -0.78, "work_function_eV": 4.05, "largest_move_of_a_slab_atom_Å": 0.12, "structure_Å": "C 10.67 10.42 2.17; C 9.65 9.36 2.17; C 8.42 9.98 2.52; C 8.62 11.36 2.68; C 9.99 11.62 2.52"}}, {"copies": 2, "per_nm²": 1.4, "each_further_copy_eV": {"rev-vdW-DF2": 4.9, "r²SCAN+rVV10": 5.62, "optB88-vdW": 4.82, "RPBE": 6.22, "range": "1.40 eV, 26% of their mean size (0.80 eV without RPBE)", "signs": "agree"}, "mean_of_all_copies_eV": {"rev-vdW-DF2": 4.89, "r²SCAN+rVV10": 5.6, "optB88-vdW": 4.82, "RPBE": 6.17}, "in_rev-vdW-DF2": {"copies_by_their_bonds": {"C to 1 Al (×2)": 2}, "bonds_to_the_slab_Å": {"C–Al": "2.21 to 2.31"}, "to_the_nearest_other_copy_Å": "3.85", "mean_bader_charge_e": -0.79, "work_function_eV": 3.99, "largest_move_of_a_slab_atom_Å": 0.12, "structure_Å": "C 5.80 5.34 2.19; C 4.53 5.87 2.54; C 4.64 7.27 2.70; C 5.98 7.63 2.53; C 6.74 6.47 2.17; C 2.17 2.74 2.19; C 3.43 2.18 2.54; C 3.29 0.79 2.70; C 1.94 0.46 2.52; C 1.21 1.63 2.17"}}, {"copies": 3, "per_nm²": 2.0, "each_further_copy_eV": {"rev-vdW-DF2": 4.93, "r²SCAN+rVV10": 5.65, "optB88-vdW": 4.84, "RPBE": 6.4, "range": "1.56 eV, 29% of their mean size (0.81 eV without RPBE)", "signs": "agree"}, "mean_of_all_copies_eV": {"rev-vdW-DF2": 4.9, "r²SCAN+rVV10": 5.62, "optB88-vdW": 4.83, "RPBE": 6.25}, "in_rev-vdW-DF2": {"copies_by_their_bonds": {"C to 1 Al (×2)": 3}, "bonds_to_the_slab_Å": {"C–Al": "2.21 to 2.33"}, "to_the_nearest_other_copy_Å": "3.63 to 3.68", "mean_bader_charge_e": -0.79, "work_function_eV": 4.01, "largest_move_of_a_slab_atom_Å": 0.11, "structure_Å": "C 2.76 2.85 2.32; C 2.51 1.45 2.23; C 1.11 1.24 2.33; C 0.50 2.53 2.57; C 1.49 3.49 2.56; C 10.41 10.79 2.18; C 9.23 9.92 2.19; C 9.68 8.61 2.50; C 11.09 8.64 2.65; C 11.52 9.95 2.51; C 5.59 5.32 2.17; C 6.70 6.27 2.17; C 6.16 7.54 2.52; C 4.76 7.41 2.68; C 4.42 6.07 2.52"}}, {"copies": 4, "per_nm²": 2.7, "each_further_copy_eV": {"rev-vdW-DF2": 5.28, "r²SCAN+rVV10": 6.09, "optB88-vdW": 5.16, "RPBE": 6.88, "range": "1.72 eV, 29% of their mean size (0.93 eV without RPBE)", "signs": "agree"}, "mean_of_all_copies_eV": {"rev-vdW-DF2": 5.0, "r²SCAN+rVV10": 5.74, "optB88-vdW": 4.91, "RPBE": 6.41}, "in_rev-vdW-DF2": {"copies_by_their_bonds": {"C to 1 Al (×2)": 4}, "bonds_to_the_slab_Å": {"C–Al": "2.22 to 2.49"}, "to_the_nearest_other_copy_Å": "3.57 to 3.61", "mean_bader_charge_e": -0.78, "work_function_eV": 4.08, "largest_move_of_a_slab_atom_Å": 0.17, "structure_Å": "C 4.36 5.87 2.52; C 4.38 7.28 2.64; C 5.69 7.72 2.48; C 6.53 6.60 2.16; C 5.66 5.42 2.20; C 10.28 9.65 2.25; C 8.87 9.53 2.35; C 8.33 10.86 2.53; C 9.37 11.76 2.51; C 10.61 11.04 2.29; C 10.18 6.12 2.82; C 11.55 6.13 2.46; C 11.88 4.85 1.97; C 10.69 4.03 2.01; C 9.66 4.85 2.58; C 3.57 0.54 2.53; C 2.20 0.26 2.42; C 1.48 1.47 2.19; C 2.49 2.55 2.21; C 3.75 1.92 2.45"}}, {"copies": 5, "per_nm²": 3.4, "each_further_copy_eV": {"rev-vdW-DF2": 5.94, "r²SCAN+rVV10": 6.7, "optB88-vdW": 5.83, "RPBE": 7.59, "range": "1.76 eV, 27% of their mean size (0.87 eV without RPBE)", "signs": "agree"}, "mean_of_all_copies_eV": {"rev-vdW-DF2": 5.19, "r²SCAN+rVV10": 5.93, "optB88-vdW": 5.09, "RPBE": 6.64}, "in_rev-vdW-DF2": {"copies_by_their_bonds": {"C to 1 Al (×2)": 4, "C to 1 Al (×3)": 1}, "bonds_to_the_slab_Å": {"C–Al": "2.22 to 2.53"}, "to_the_nearest_other_copy_Å": "3.03 to 3.58", "mean_bader_charge_e": -0.76, "work_function_eV": 4.06, "largest_move_of_a_slab_atom_Å": 0.19, "structure_Å": "C 2.83 2.07 2.09; C 2.47 3.04 3.05; C 1.25 2.68 3.64; C 0.84 1.45 3.11; C 1.78 1.03 2.12; C 6.51 6.54 2.19; C 5.92 7.80 2.47; C 4.52 7.65 2.58; C 4.22 6.29 2.44; C 5.41 5.56 2.17; C 10.56 9.27 1.98; C 9.24 9.12 2.49; C 8.91 10.31 3.20; C 9.96 11.20 3.09; C 11.00 10.61 2.29; C 11.92 5.93 2.40; C 11.93 4.64 1.84; C 10.63 4.04 2.04; C 9.88 4.99 2.82; C 10.65 6.13 3.02; C 7.29 2.32 2.60; C 7.93 1.24 1.92; C 6.98 0.14 1.91; C 5.82 0.58 2.57; C 6.00 1.92 2.97"}}, {"copies": 6, "per_nm²": 4.1, "each_further_copy_eV": {"rev-vdW-DF2": 5.88, "r²SCAN+rVV10": 6.61, "optB88-vdW": 5.76, "RPBE": 7.77, "range": "2.01 eV, 31% of their mean size (0.85 eV without RPBE)", "signs": "agree"}, "mean_of_all_copies_eV": {"rev-vdW-DF2": 5.3, "r²SCAN+rVV10": 6.04, "optB88-vdW": 5.2, "RPBE": 6.83}, "in_rev-vdW-DF2": {"copies_by_their_bonds": {"C to 1 Al (×2)": 6}, "bonds_to_the_slab_Å": {"C–Al": "2.21 to 2.48"}, "to_the_nearest_other_copy_Å": "3.08 to 3.12", "mean_bader_charge_e": -0.75, "work_function_eV": 4.09, "largest_move_of_a_slab_atom_Å": 0.18, "structure_Å": "C 8.76 9.99 3.12; C 9.49 11.11 3.49; C 10.74 11.07 2.84; C 10.80 9.92 2.03; C 9.52 9.22 2.18; C 1.50 3.01 3.55; C 2.75 3.02 2.91; C 2.84 1.90 2.05; C 1.59 1.16 2.18; C 0.80 1.87 3.14; C 5.50 7.07 3.55; C 6.75 7.06 2.90; C 6.82 5.93 2.05; C 5.55 5.21 2.19; C 4.78 5.94 3.14; C 12.08 5.47 1.97; C 11.37 4.22 1.83; C 10.11 4.36 2.45; C 10.03 5.67 3.01; C 11.23 6.33 2.75; C 3.24 8.28 1.83; C 1.97 8.39 2.44; C 1.86 9.68 3.01; C 3.04 10.37 2.77; C 3.92 9.54 1.99; C 6.09 0.37 2.49; C 7.33 0.19 1.85; C 8.07 1.43 1.97; C 7.24 2.31 2.75; C 6.04 1.68 3.03"}}, {"copies": 7, "per_nm²": 4.8, "each_further_copy_eV": {"rev-vdW-DF2": 7.6, "r²SCAN+rVV10": 8.34, "optB88-vdW": 7.59, "RPBE": 9.98, "range": "2.39 eV, 29% of their mean size (0.75 eV without RPBE)", "signs": "agree"}, "mean_of_all_copies_eV": {"rev-vdW-DF2": 5.63, "r²SCAN+rVV10": 6.37, "optB88-vdW": 5.54, "RPBE": 7.28}, "in_rev-vdW-DF2": {"copies_by_their_bonds": {"C to 1 Al": 2, "C to 1 Al (×2); C to 2 Al and 1 Zr; H to 1 Zr": 2, "C to 1 Al (×2)": 2, "C to 1 Al (×3)": 1}, "bonds_to_the_slab_Å": {"C–Al": "2.13 to 2.49", "C–Zr": "2.63 to 2.64", "H–Zr": "2.15 to 2.18"}, "to_the_nearest_other_copy_Å": "3.10 to 3.35", "mean_bader_charge_e": -0.84, "work_function_eV": 4.06, "largest_move_of_a_slab_atom_Å": 0.38, "structure_Å": "C 0.61 12.90 2.39; C 0.42 11.56 2.82; C -0.89 11.17 2.50; C -1.55 12.27 1.87; C -0.62 13.36 1.81; C 11.36 7.60 2.56; C 11.68 7.65 3.89; C 12.08 6.33 4.31; C 12.02 5.48 3.22; C 11.57 6.25 2.05; C 4.75 0.67 2.72; C 5.08 1.14 3.97; C 6.43 0.73 4.27; C 6.92 0.03 3.21; C 5.90 -0.05 2.15; C 8.17 9.60 1.85; C 8.34 8.80 3.01; C 7.37 7.81 3.03; C 6.55 7.95 1.86; C 7.02 9.11 1.12; C 3.04 3.55 2.99; C 2.27 3.81 1.83; C 2.86 4.94 1.13; C 4.05 5.30 1.90; C 4.11 4.43 3.04; C 8.43 2.63 1.93; C 7.16 3.18 2.22; C 7.31 4.55 2.47; C 8.67 4.88 2.41; C 9.41 3.73 2.03; C 2.14 8.82 1.84; C 2.46 7.80 2.78; C 3.61 8.17 3.49; C 4.03 9.43 3.04; C 3.18 9.86 1.98"}}], "denser_layers": "With 8 copies PET-MAD's relaxations left no such layer: two copies came within bonding distance (36 starts); a copy rose out of contact with the slab (28 starts). DFT didn't try that count. So the last row is where the search ended, and a real layer may saturate before or after it.", "whether_the_methods_agree_on_further_copies": {"margin_eV": 0.05, "on_each_member's_sign": {"agree": 7, "disagree": 0}, "on_each_pair's_order": {"agree": 17, "disagree": 1, "too_close_to_tell": 3}}, "run_times": ["a search for a fragment's layers with the learned potential PET-MAD (174 atoms): 6,174 s on 16 vCPUs (Intel Xeon).", "anneals by molecular dynamics, and relaxations with a learned potential, and not DFT, 7 runs (94 to 154 atoms): 106 to 148 s each on one shared H100.", "relaxations with a learned potential, and not DFT, 7 runs (94 to 154 atoms): 2 to 3 s each on one shared H100.", "rev-vdW-DF2 relaxation of a slab in our DFT code, 31 runs (84 to 154 atoms): 34 to 1,135 s each on 16 vCPUs (AMD EPYC, Intel Xeon).", "rev-vdW-DF2 single point on a slab in our DFT code, with a search for lower electronic states, 9 runs (84 to 154 atoms): 20 to 932 s each on 16 vCPUs (AMD EPYC, Intel Xeon).", "r²SCAN+rVV10 single point on a slab in our DFT code, with a search for lower electronic states, 8 runs (84 to 154 atoms): 112 to 339 s each on 16 vCPUs (AMD EPYC, Intel Xeon).", "optB88-vdW single point on a slab in our DFT code, with a search for lower electronic states, 8 runs (84 to 154 atoms): 47 to 318 s each on 16 vCPUs (AMD EPYC, Intel Xeon).", "RPBE single point on a slab in our DFT code, with a search for lower electronic states, 8 runs (84 to 154 atoms): 30 to 139 s each on 16 vCPUs (AMD EPYC, Intel Xeon)."]}